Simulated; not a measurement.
{"material": "amorphous Ca₀.₆Hf₀.₄O₁.₄ on InAs", "family": "amorphous insulators on silicon, germanium and other cubic channels", "design": {"channel": "InAs", "host": "Ca", "guest": "Hf", "share": 0.4, "nitrogen": 0}, "what": "one periodic stack of amorphous Ca₀.₆Hf₀.₄O₁.₄ and InAs(001), with two interfaces", "formula": "Ca39Hf26In48As40O103", "method": "A stack is periodic, with two abrupt interfaces on InAs(001), and has no native oxide, interlayer, hydrogen or fixed charge. Both of the channel's faces end in In. The insulator has just enough extra anions to take the electrons of the faces' cut bonds. The insulator was melted and quenched between the faces by the learned potential PET-MAD, with every mass set to 25 u, under restraints that keep the channel whole, its back bonds free of anions, the anions apart and the film unpolarised. Then r²SCAN relaxed it for up to about eight steps at one k-point, with the channel's inner planes held, and lined up the two sides by the potentials at their atoms. The insulator's edges are medians over 6 cells of the glass alone, which PET-MAD quenched and r²SCAN relaxed. They are from PBE0 with 1/ε∞ of exact exchange, in one snapshot of PET-MAD's zero-point and 300 K vibrations. The channel's edges are HSE06's at r²SCAN's lattice, with the valence edge raised as spin–orbit coupling raises r²SCAN's. The code is our DFT code, but for the channel's lattice and spin–orbit shift and the glass's ε∞, which are VASP's.", "check_against_measurements": {"summary": "This method failed its check, against internal photoemission from one group on 12 channels and photoemission from seven groups on silicon. Between channels, a change in the insulator's conduction edge over the channel's valence edge was 0.68 eV off (root mean square), where 0.5 was allowed and predicting no change gives 0.70. A change of insulator was 0.69 eV off for electrons, against 0.64, and 0.87 for holes, against 0.92. Without silica, both were about twice as far off as predicting no change. Against internal photoemission, the conduction edges of insulators other than silica lay 0.5 eV too low on silicon, on average, and 0.5 eV too high on germanium. Barriers for holes were 0.7 eV too high on average, and Al₂O₃'s and HfO₂'s on silicon 0.9 to 2.3 eV too high. Nine of the alloy channels weren't compared, SiGe among them. The channel's gap, which the barrier for electrons subtracts, is unchecked, as are the density, the permittivity and the bonds.", "properties": {}}, "caveats": ["The potential feels no long-range field, and it sets where the ions near the interface end up, and so the interface's dipole. Melting eight pairs again in r²SCAN moved their mean barriers by up to 0.7 eV, and the standard errors leave that out.", "A stack has a gap if r²SCAN gives it over 0.3 eV at its one k-point. The others are averaged in, and the mean is unsound if they are the majority.", "By our own rule, a cell is partly crystallised if its cations' strongest Bragg peak is over half a perfect crystal's. Glassy ones have 0.15 to 0.4 of it, and some lie between.", "The hybrid's gaps of these glasses can miss those of real films by about 2 eV either way. Silica's is 9.9 eV against a measured 8.9 (Afanas'ev and Stesmans, 2000)."], "this_stack": {"electron_barrier_ev": 3.602, "hole_barrier_ev": 2.117, "r2scan_gap_at_one_k_point_ev": 1.25}, "mean_of_all_stacks": {"electron_barrier_ev": 3.398, "hole_barrier_ev": 2.322, "percent_with_a_gap": 100.0}, "partly_crystallised": false, "strongest_bragg_peak_of_the_cations": 0.188, "mean_atom_of_the_channel_faces": {"bonds_to_insulator_anions": 2.312, "bonds_to_insulator_cations": 0.188, "bonds_along_the_face": 0.0, "share_with_under_four_bonds": 0.0}, "largest_force_left_ev_angstrom": 0.383, "quench_ps": 13.8, "structure_from_learned_potential": {"lattice_angstrom": [[12.219, 0.0, 0.0], [0.0, 12.219, 0.0], [0.0, 0.0, 36.118]], "sites_fractional": [["In", 0.0567, 0.0176, 0.4147], ["In", 0.2437, 0.2515, 0.4307], ["In", 0.9458, 0.4568, 0.4169], ["In", 0.222, 0.7529, 0.419], ["In", 0.5306, 0.0339, 0.4247], ["In", 0.7397, 0.258, 0.409], ["In", 0.4768, 0.4846, 0.4318], ["In", 0.7003, 0.6915, 0.4307], ["As", 0.1187, 0.3715, 0.3823], ["As", 0.3744, 0.1306, 0.385], ["As", 0.1263, 0.873, 0.3702], ["As", 0.3648, 0.6216, 0.3847], ["As", 0.6064, 0.3923, 0.3779], ["As", 0.8725, 0.1106, 0.3824], ["As", 0.6276, 0.8678, 0.3883], ["As", 0.8576, 0.6224, 0.3819], ["In", 0.9971, 0.2452, 0.3393], ["In", 0.2616, 0.0088, 0.3367], ["In", 0.9872, 0.7391, 0.3367], ["In", 0.2447, 0.4979, 0.3396], ["In", 0.4955, 0.2492, 0.3383], ["In", 0.746, 0.9913, 0.3391], ["In", 0.4947, 0.7481, 0.3415], ["In", 0.7461, 0.4993, 0.336], ["As", 0.125, 0.125, 0.296], ["As", 0.375, 0.375, 0.296], ["As", 0.125, 0.625, 0.296], ["As", 0.375, 0.875, 0.296], ["As", 0.625, 0.125, 0.296], ["As", 0.875, 0.375, 0.296], ["As", 0.625, 0.625, 0.296], ["As", 0.875, 0.875, 0.296], ["In", 0.0, 0.0, 0.2537], ["In", 0.25, 0.25, 0.2537], ["In", 0.0, 0.5, 0.2537], ["In", 0.25, 0.75, 0.2537], ["In", 0.5, 0.0, 0.2537], ["In", 0.75, 0.25, 0.2537], ["In", 0.5, 0.5, 0.2537], ["In", 0.75, 0.75, 0.2537], ["As", 0.125, 0.375, 0.2114], ["As", 0.375, 0.125, 0.2114], ["As", 0.125, 0.875, 0.2114], ["As", 0.375, 0.625, 0.2114], ["As", 0.625, 0.375, 0.2114], ["As", 0.875, 0.125, 0.2114], ["As", 0.625, 0.875, 0.2114], ["As", 0.875, 0.625, 0.2114], ["In", 0.0, 0.25, 0.1692], ["In", 0.25, 0.0, 0.1692], ["In", 0.0, 0.75, 0.1692], ["In", 0.25, 0.5, 0.1692], ["In", 0.5, 0.25, 0.1692], ["In", 0.75, 0.0, 0.1692], ["In", 0.5, 0.75, 0.1692], ["In", 0.75, 0.5, 0.1692], ["As", 0.125, 0.125, 0.1269], ["As", 0.375, 0.375, 0.1269], ["As", 0.125, 0.625, 0.1269], ["As", 0.375, 0.875, 0.1269], ["As", 0.625, 0.125, 0.1269], ["As", 0.875, 0.375, 0.1269], ["As", 0.625, 0.625, 0.1269], ["As", 0.875, 0.875, 0.1269], ["In", 0.0001, 0.0006, 0.085], ["In", 0.2464, 0.2577, 0.0829], ["In", 0.0, 0.502, 0.0838], ["In", 0.2478, 0.752, 0.0849], ["In", 0.5106, 0.9998, 0.0838], ["In", 0.7478, 0.2482, 0.0824], ["In", 0.5009, 0.4984, 0.0851], ["In", 0.7477, 0.7583, 0.0844], ["As", 0.133, 0.3957, 0.0389], ["As", 0.3975, 0.1468, 0.0433], ["As", 0.1381, 0.8897, 0.0409], ["As", 0.3734, 0.6236, 0.0448], ["As", 0.6279, 0.3878, 0.0385], ["As", 0.8699, 0.1088, 0.0413], ["As", 0.6451, 0.8899, 0.0383], ["As", 0.8946, 0.649, 0.0404], ["In", 0.9933, 0.2573, 0.0113], ["In", 0.2983, 0.998, 0.006], ["In", 0.0402, 0.7517, 0.9946], ["In", 0.2703, 0.5225, 0.9893], ["In", 0.4812, 0.2829, 0.9901], ["In", 0.812, 0.9593, 0.9854], ["In", 0.4923, 0.7692, 0.0094], ["In", 0.7302, 0.5645, 0.0068], ["Hf", 0.6106, 0.0622, 0.7355], ["O", 0.8913, 0.7862, 0.5923], ["O", 0.5417, 0.2181, 0.7475], ["Ca", 0.0923, 0.0001, 0.948], ["O", 0.5648, 0.5128, 0.7003], ["O", 0.0441, 0.755, 0.836], ["Ca", 0.8732, 0.2871, 0.7501], ["Hf", 0.5487, 0.5552, 0.9409], ["O", 0.3839, 0.5901, 0.9485], ["O", 0.8329, 0.3526, 0.4459], ["Hf", 0.8339, 0.1473, 0.5501], ["O", 0.5928, 0.6201, 0.8945], ["O", 0.7595, 0.8356, 0.7906], ["O", 0.2651, 0.2096, 0.487], ["O", 0.1604, 0.2376, 0.7318], ["O", 0.8986, 0.5036, 0.5378], ["O", 0.0342, 0.0582, 0.8929], ["Ca", 0.6627, 0.5433, 0.8372], ["O", 0.4695, 0.4937, 0.8482], ["Ca", 0.0934, 0.1261, 0.5017], ["O", 0.2837, 0.8515, 0.4612], ["O", 0.4438, 0.3379, 0.6874], ["O", 0.2225, 0.8176, 0.7971], ["O", 0.1128, 0.9732, 0.7454], ["Ca", 0.4517, 0.7926, 0.4781], ["Ca", 0.3365, 0.9361, 0.7566], ["Ca", 0.3608, 0.0641, 0.5032], ["Ca", 0.9483, 0.2244, 0.9265], ["Ca", 0.3553, 0.2569, 0.7359], ["Hf", 0.2232, 0.2473, 0.9433], ["Ca", 0.7202, 0.4184, 0.5923], ["Ca", 0.3696, 0.7853, 0.6592], ["Hf", 0.168, 0.6365, 0.8327], ["Ca", 0.9599, 0.598, 0.7533], ["O", 0.0927, 0.6869, 0.7082], ["O", 0.1441, 0.2289, 0.8194], ["Ca", 0.088, 0.7921, 0.5899], ["Hf", 0.8644, 0.7529, 0.8223], ["O", 0.7821, 0.6279, 0.7218], ["O", 0.7531, 0.2156, 0.7935], ["Ca", 0.7874, 0.0216, 0.8004], ["Ca", 0.2479, 0.681, 0.75], ["O", 0.6254, 0.194, 0.9686], ["O", 0.0102, 0.4638, 0.6507], ["O", 0.7859, 0.62, 0.472], ["Ca", 0.9499, 0.6484, 0.4953], ["O", 0.5696, 0.4282, 0.7787], ["O", 0.3802, 0.0113, 0.8552], ["Hf", 0.1284, 0.335, 0.8664], ["O", 0.5131, 0.9354, 0.7325], ["O", 0.2837, 0.0951, 0.9549], ["O", 0.0111, 0.8052, 0.5287], ["O", 0.5789, 0.6368, 0.7843], ["Hf", 0.2923, 0.7445, 0.933], ["Ca", 0.6555, 0.5389, 0.5049], ["O", 0.8023, 0.785, 0.8712], ["Ca", 0.7926, 0.2527, 0.8535], ["O", 0.5061, 0.9715, 0.4768], ["Ca", 0.1526, 0.5773, 0.6606], ["O", 0.0991, 0.1595, 0.4385], ["Ca", 0.7398, 0.7059, 0.616], ["O", 0.3187, 0.348, 0.9729], ["O", 0.3333, 0.3669, 0.7875], ["O", 0.7536, 0.2598, 0.9132], ["O", 0.1301, 0.6115, 0.5941], ["O", 0.3079, 0.1094, 0.7709], ["O", 0.1002, 0.3399, 0.9205], ["O", 0.0023, 0.4737, 0.4712], ["O", 0.5373, 0.0807, 0.903], ["O", 0.2269, 0.7497, 0.536], ["Ca", 0.8388, 0.4739, 0.6784], ["O", 0.9427, 0.9554, 0.8302], ["O", 0.2379, 0.4854, 0.5197], ["Hf", 0.145, 0.1265, 0.769], ["Ca", 0.3987, 0.978, 0.9235], ["Hf", 0.4216, 0.5, 0.7951], ["Ca", 0.1584, 0.4158, 0.7617], ["Hf", 0.0711, 0.8788, 0.7951], ["O", 0.9504, 0.0334, 0.5362], ["O", 0.7662, 0.0043, 0.5717], ["O", 0.3753, 0.8629, 0.9804], ["O", 0.2201, 0.8878, 0.923], ["Ca", 0.3233, 0.1735, 0.8307], ["O", 0.8263, 0.604, 0.8086], ["O", 0.1745, 0.8196, 0.6437], ["O", 0.4926, 0.1993, 0.5202], ["O", 0.5975, 0.6566, 0.9821], ["O", 0.6584, 0.3618, 0.8441], ["Ca", 0.1795, 0.5151, 0.4631], ["O", 0.436, 0.7932, 0.9125], ["O", 0.9466, 0.2465, 0.5197], ["Hf", 0.6175, 0.252, 0.4933], ["O", 0.3238, 0.6277, 0.8125], ["Hf", 0.2443, 0.603, 0.5557], ["O", 0.6946, 0.3508, 0.6523], ["Ca", 0.784, 0.1886, 0.6492], ["O", 0.1224, 0.5871, 0.7826], ["O", 0.2704, 0.2616, 0.8874], ["O", 0.3257, 0.4069, 0.4456], ["O", 0.2028, 0.9855, 0.5205], ["O", 0.5385, 0.386, 0.942], ["O", 0.1363, 0.4865, 0.8518], ["O", 0.7287, 0.0659, 0.8678], ["Ca", 0.9378, 0.051, 0.7184], ["Hf", 0.6546, 0.5451, 0.7435], ["O", 0.726, 0.3576, 0.5196], ["O", 0.9746, 0.128, 0.7823], ["O", 0.6924, 0.9357, 0.9413], ["O", 0.811, 0.2473, 0.5911], ["O", 0.7145, 0.4988, 0.9536], ["O", 0.9518, 0.8703, 0.9639], ["O", 0.6005, 0.0367, 0.7939], ["Hf", 0.5436, 0.0304, 0.8481], ["O", 0.6225, 0.1757, 0.4423], ["Hf", 0.1142, 0.8381, 0.6938], ["Ca", 0.8823, 0.9328, 0.8953], ["Ca", 0.2403, 0.8933, 0.8596], ["O", 0.1197, 0.6948, 0.462], ["O", 0.6404, 0.1571, 0.6887], ["Hf", 0.6043, 0.2755, 0.7971], ["O", 0.2516, 0.7023, 0.8804], ["O", 0.914, 0.213, 0.6924], ["O", 0.2333, 0.4431, 0.7013], ["Hf", 0.8863, 0.3844, 0.5017], ["Ca", 0.8237, 0.8189, 0.7291], ["O", 0.6419, 0.598, 0.5657], ["O", 0.7305, 0.1265, 0.5074], ["Hf", 0.6886, 0.0955, 0.9239], ["O", 0.1511, 0.0172, 0.8211], ["O", 0.7792, 0.8752, 0.5066], ["O", 0.3922, 0.5925, 0.5742], ["O", 0.5511, 0.6337, 0.4555], ["Ca", 0.3667, 0.3498, 0.5056], ["O", 0.2771, 0.8318, 0.7122], ["O", 0.9855, 0.4228, 0.7363], ["Hf", 0.5168, 0.6942, 0.5742], ["O", 0.3851, 0.5635, 0.7432], ["O", 0.9598, 0.8932, 0.6903], ["O", 0.7252, 0.3914, 0.7301], ["Hf", 0.3889, 0.497, 0.6939], ["O", 0.9757, 0.2577, 0.8622], ["Ca", 0.5842, 0.8253, 0.7866], ["O", 0.0869, 0.1798, 0.9691], ["Ca", 0.9628, 0.5304, 0.5963], ["Ca", 0.0641, 0.3307, 0.687], ["O", 0.3404, 0.6118, 0.6606], ["O", 0.1749, 0.6661, 0.9702], ["O", 0.8673, 0.3191, 0.9777], ["Ca", 0.6363, 0.8033, 0.8999], ["O", 0.961, 0.7901, 0.7688], ["O", 0.505, 0.2021, 0.8343], ["Hf", 0.0236, 0.1032, 0.8404], ["Hf", 0.6055, 0.3209, 0.6965], ["Ca", 0.4344, 0.6775, 0.8616], ["O", 0.5445, 0.7621, 0.6214], ["O", 0.5402, 0.3976, 0.4793], ["Hf", 0.7178, 0.3344, 0.9592], ["Ca", 0.505, 0.3377, 0.879], ["O", 0.8515, 0.0736, 0.9423], ["O", 0.0274, 0.947, 0.4662], ["O", 0.5537, 0.8651, 0.8465], ["Hf", 0.1478, 0.8515, 0.4972], ["O", 0.5191, 0.8054, 0.535], ["Hf", 0.8759, 0.8896, 0.5499], ["Ca", 0.8513, 0.0055, 0.4723], ["O", 0.764, 0.0056, 0.7363], ["O", 0.8034, 0.5476, 0.6239], ["Ca", 0.6259, 0.9617, 0.5275]]}, "structure_after_r2scan": {"lattice_angstrom": [[12.219, 0.0, 0.0], [0.0, 12.219, 0.0], [0.0, 0.0, 36.118]], "sites_fractional": [["In", 0.0515, 0.0221, 0.4174], ["In", 0.2419, 0.2575, 0.4332], ["In", 0.9641, 0.468, 0.4162], ["In", 0.2255, 0.7637, 0.4238], ["In", 0.5367, 0.0297, 0.4236], ["In", 0.7494, 0.2633, 0.4089], ["In", 0.4798, 0.4812, 0.4333], ["In", 0.7008, 0.6927, 0.4286], ["As", 0.1251, 0.3704, 0.3812], ["As", 0.3758, 0.1325, 0.387], ["As", 0.1291, 0.8782, 0.3732], ["As", 0.365, 0.6252, 0.3873], ["As", 0.609, 0.3927, 0.3785], ["As", 0.8762, 0.1133, 0.3816], ["As", 0.6298, 0.8666, 0.3861], ["As", 0.8618, 0.6253, 0.3814], ["In", 0.9991, 0.2468, 0.3389], ["In", 0.2632, 0.0104, 0.3381], ["In", 0.9926, 0.7446, 0.3378], ["In", 0.2483, 0.5024, 0.3404], ["In", 0.4965, 0.2495, 0.3393], ["In", 0.7478, 0.9933, 0.339], ["In", 0.4928, 0.7471, 0.3418], ["In", 0.7484, 0.5009, 0.3365], ["As", 0.125, 0.125, 0.296], ["As", 0.375, 0.375, 0.296], ["As", 0.125, 0.625, 0.296], ["As", 0.375, 0.875, 0.296], ["As", 0.625, 0.125, 0.296], ["As", 0.875, 0.375, 0.296], ["As", 0.625, 0.625, 0.296], ["As", 0.875, 0.875, 0.296], ["In", 0.0, 0.0, 0.2537], ["In", 0.25, 0.25, 0.2537], ["In", 0.0, 0.5, 0.2537], ["In", 0.25, 0.75, 0.2537], ["In", 0.5, 0.0, 0.2537], ["In", 0.75, 0.25, 0.2537], ["In", 0.5, 0.5, 0.2537], ["In", 0.75, 0.75, 0.2537], ["As", 0.125, 0.375, 0.2114], ["As", 0.375, 0.125, 0.2114], ["As", 0.125, 0.875, 0.2114], ["As", 0.375, 0.625, 0.2114], ["As", 0.625, 0.375, 0.2114], ["As", 0.875, 0.125, 0.2114], ["As", 0.625, 0.875, 0.2114], ["As", 0.875, 0.625, 0.2114], ["In", 0.0, 0.25, 0.1692], ["In", 0.25, 0.0, 0.1692], ["In", 0.0, 0.75, 0.1692], ["In", 0.25, 0.5, 0.1692], ["In", 0.5, 0.25, 0.1692], ["In", 0.75, 0.0, 0.1692], ["In", 0.5, 0.75, 0.1692], ["In", 0.75, 0.5, 0.1692], ["As", 0.125, 0.125, 0.1269], ["As", 0.375, 0.375, 0.1269], ["As", 0.125, 0.625, 0.1269], ["As", 0.375, 0.875, 0.1269], ["As", 0.625, 0.125, 0.1269], ["As", 0.875, 0.375, 0.1269], ["As", 0.625, 0.625, 0.1269], ["As", 0.875, 0.875, 0.1269], ["In", 0.0015, 0.998, 0.0845], ["In", 0.2468, 0.2548, 0.0833], ["In", 0.9998, 0.4995, 0.0837], ["In", 0.2506, 0.7481, 0.0844], ["In", 0.5128, 0.9962, 0.0833], ["In", 0.7474, 0.2467, 0.0821], ["In", 0.5003, 0.4975, 0.0843], ["In", 0.7528, 0.7515, 0.0842], ["As", 0.1247, 0.3819, 0.0391], ["As", 0.3949, 0.1419, 0.0444], ["As", 0.1342, 0.8791, 0.0406], ["As", 0.3684, 0.6155, 0.0433], ["As", 0.6178, 0.3736, 0.0378], ["As", 0.8599, 0.0971, 0.0425], ["As", 0.646, 0.8793, 0.0386], ["As", 0.8846, 0.6328, 0.0389], ["In", 0.9816, 0.2431, 0.0113], ["In", 0.2946, 0.9919, 0.0079], ["In", 0.0355, 0.733, 0.9959], ["In", 0.2592, 0.4959, 0.9916], ["In", 0.473, 0.2596, 0.9875], ["In", 0.8054, 0.9381, 0.9857], ["In", 0.4937, 0.7578, 0.0088], ["In", 0.7196, 0.5436, 0.0043], ["Hf", 0.5836, 0.0225, 0.7362], ["O", 0.8834, 0.8113, 0.6], ["O", 0.5138, 0.1759, 0.7485], ["Ca", 0.0834, 0.9776, 0.9504], ["O", 0.5314, 0.4698, 0.6998], ["O", 0.0212, 0.7172, 0.8385], ["Ca", 0.8395, 0.2382, 0.7473], ["Hf", 0.5335, 0.5328, 0.9398], ["O", 0.3662, 0.5546, 0.9492], ["O", 0.8467, 0.3638, 0.4431], ["Hf", 0.8332, 0.1819, 0.5487], ["O", 0.5713, 0.5927, 0.8926], ["O", 0.7311, 0.7932, 0.7948], ["O", 0.2694, 0.2082, 0.4882], ["O", 0.1321, 0.1938, 0.733], ["O", 0.882, 0.5124, 0.533], ["O", 0.0375, 0.9979, 0.8907], ["Ca", 0.6336, 0.5037, 0.8369], ["O", 0.4434, 0.4627, 0.848], ["Ca", 0.0957, 0.1314, 0.5047], ["O", 0.2902, 0.8509, 0.4686], ["O", 0.4155, 0.2898, 0.687], ["O", 0.1902, 0.7715, 0.7946], ["O", 0.0731, 0.9283, 0.7433], ["Ca", 0.4638, 0.7871, 0.4798], ["Ca", 0.3028, 0.8895, 0.7537], ["Ca", 0.3549, 0.0491, 0.4979], ["Ca", 0.9341, 0.2081, 0.9281], ["Ca", 0.3261, 0.2108, 0.7363], ["Hf", 0.2113, 0.2237, 0.943], ["Ca", 0.682, 0.4251, 0.5991], ["Ca", 0.3154, 0.7346, 0.6541], ["Hf", 0.1456, 0.6005, 0.8313], ["Ca", 0.9281, 0.5504, 0.7564], ["O", 0.0572, 0.6362, 0.7086], ["O", 0.1166, 0.1891, 0.8187], ["Ca", 0.049, 0.7438, 0.5899], ["Hf", 0.8406, 0.7137, 0.8256], ["O", 0.7532, 0.5852, 0.7228], ["O", 0.7229, 0.1789, 0.7939], ["Ca", 0.7621, 0.9841, 0.803], ["Ca", 0.2166, 0.634, 0.7483], ["O", 0.6111, 0.1677, 0.9626], ["O", 0.9848, 0.4081, 0.6509], ["O", 0.7872, 0.6412, 0.4723], ["Ca", 0.9459, 0.6598, 0.4982], ["O", 0.5448, 0.3858, 0.7796], ["O", 0.3398, 0.9729, 0.8591], ["Hf", 0.1122, 0.2982, 0.8655], ["O", 0.4837, 0.8977, 0.7335], ["O", 0.2716, 0.0716, 0.9544], ["O", 0.9971, 0.8255, 0.5335], ["O", 0.5495, 0.5946, 0.7829], ["Hf", 0.272, 0.7013, 0.931], ["Ca", 0.6679, 0.5299, 0.5039], ["O", 0.7809, 0.7495, 0.8745], ["Ca", 0.7823, 0.2364, 0.8504], ["O", 0.5146, 0.9655, 0.4756], ["Ca", 0.1178, 0.5258, 0.661], ["O", 0.0977, 0.1638, 0.4411], ["Ca", 0.7756, 0.712, 0.6353], ["O", 0.3068, 0.321, 0.973], ["O", 0.3111, 0.3223, 0.7892], ["O", 0.7499, 0.2379, 0.9111], ["O", 0.1105, 0.5622, 0.5939], ["O", 0.2747, 0.0613, 0.7704], ["O", 0.0884, 0.3129, 0.9198], ["O", 0.0176, 0.4842, 0.4714], ["O", 0.548, 0.0049, 0.8977], ["O", 0.1906, 0.7245, 0.5406], ["Ca", 0.8189, 0.4372, 0.6788], ["O", 0.918, 0.9078, 0.8304], ["O", 0.2788, 0.4915, 0.5275], ["Hf", 0.11, 0.0805, 0.7689], ["Ca", 0.383, 0.9409, 0.9261], ["Hf", 0.396, 0.4605, 0.7946], ["Ca", 0.1285, 0.3684, 0.763], ["Hf", 0.0415, 0.8355, 0.7946], ["O", 0.9399, 0.0565, 0.5329], ["O", 0.7883, 0.054, 0.5842], ["O", 0.3952, 0.8754, 0.9853], ["O", 0.2068, 0.85, 0.9298], ["Ca", 0.2923, 0.1348, 0.8289], ["O", 0.804, 0.5628, 0.8133], ["O", 0.1316, 0.7682, 0.644], ["O", 0.497, 0.1831, 0.5181], ["O", 0.5876, 0.6391, 0.9797], ["O", 0.6248, 0.3194, 0.8457], ["Ca", 0.1949, 0.5317, 0.4737], ["O", 0.419, 0.7547, 0.9174], ["O", 0.9681, 0.271, 0.5251], ["Hf", 0.6217, 0.2381, 0.4912], ["O", 0.2993, 0.5897, 0.8114], ["Hf", 0.2455, 0.5966, 0.5663], ["O", 0.6631, 0.3185, 0.6508], ["Ca", 0.7659, 0.1636, 0.641], ["O", 0.0941, 0.5425, 0.7832], ["O", 0.2575, 0.2319, 0.8866], ["O", 0.3255, 0.4125, 0.4492], ["O", 0.2007, 0.9858, 0.5231], ["O", 0.5244, 0.3622, 0.9401], ["O", 0.1187, 0.4499, 0.8517], ["O", 0.7696, 0.0499, 0.8689], ["Ca", 0.8994, 0.0009, 0.7142], ["Hf", 0.6234, 0.4999, 0.7422], ["O", 0.7463, 0.3293, 0.5153], ["O", 0.9416, 0.0872, 0.784], ["O", 0.7057, 0.905, 0.9379], ["O", 0.8165, 0.2862, 0.5904], ["O", 0.6986, 0.4758, 0.9517], ["O", 0.9457, 0.8481, 0.9652], ["O", 0.5733, 0.996, 0.7955], ["Hf", 0.4957, 0.9819, 0.8461], ["O", 0.6339, 0.1691, 0.4402], ["Hf", 0.0734, 0.7871, 0.6943], ["Ca", 0.8735, 0.8872, 0.8992], ["Ca", 0.1835, 0.869, 0.8666], ["O", 0.1184, 0.705, 0.465], ["O", 0.623, 0.1177, 0.6891], ["Hf", 0.573, 0.2319, 0.7993], ["O", 0.229, 0.6731, 0.8794], ["O", 0.8861, 0.1653, 0.6895], ["O", 0.2028, 0.3938, 0.7026], ["Hf", 0.8992, 0.3916, 0.4987], ["Ca", 0.789, 0.7718, 0.7342], ["O", 0.5986, 0.5561, 0.5598], ["O", 0.7276, 0.1167, 0.5098], ["Hf", 0.6944, 0.0658, 0.919], ["O", 0.1176, 0.977, 0.8189], ["O", 0.7699, 0.8882, 0.5214], ["O", 0.375, 0.6597, 0.5921], ["O", 0.557, 0.6282, 0.455], ["Ca", 0.3789, 0.3421, 0.5075], ["O", 0.2391, 0.7843, 0.7098], ["O", 0.9542, 0.3756, 0.7371], ["Hf", 0.5294, 0.6928, 0.5767], ["O", 0.3532, 0.516, 0.7428], ["O", 0.9134, 0.8324, 0.69], ["O", 0.698, 0.3508, 0.7282], ["Hf", 0.3566, 0.4473, 0.6937], ["O", 0.9618, 0.2174, 0.8651], ["Ca", 0.5578, 0.7838, 0.7849], ["O", 0.0759, 0.1601, 0.9705], ["Ca", 0.94, 0.4479, 0.5942], ["Ca", 0.0371, 0.2795, 0.6881], ["O", 0.3043, 0.5588, 0.6596], ["O", 0.1617, 0.6377, 0.9722], ["O", 0.851, 0.3016, 0.9777], ["Ca", 0.6147, 0.7798, 0.8998], ["O", 0.931, 0.7414, 0.7708], ["O", 0.4729, 0.157, 0.8369], ["Hf", 0.9903, 0.0603, 0.8419], ["Hf", 0.5793, 0.2772, 0.6952], ["Ca", 0.4131, 0.6525, 0.8585], ["O", 0.6058, 0.747, 0.6185], ["O", 0.5498, 0.3879, 0.4788], ["Hf", 0.7032, 0.31, 0.9559], ["Ca", 0.4655, 0.3082, 0.8787], ["O", 0.8466, 0.055, 0.9452], ["O", 0.0299, 0.9436, 0.4679], ["O", 0.5137, 0.8173, 0.844], ["Hf", 0.1392, 0.8513, 0.5027], ["O", 0.5219, 0.8051, 0.5374], ["Hf", 0.8723, 0.9207, 0.5605], ["Ca", 0.8517, 0.9946, 0.4802], ["O", 0.7345, 0.9602, 0.7387], ["O", 0.7997, 0.5344, 0.6253], ["Ca", 0.6125, 0.9719, 0.5307]]}, "definitions": "The barrier for holes is the channel's valence edge less the insulator's, and that for electrons is the insulator's conduction edge less the channel's. By our own rule, the glass's valence edge passes over one filled level for every 20 anions, which in oxides usually puts it 0.2 to 0.7 eV under the highest, and with nitrogen can put it further. Its conduction edge passes over up to as many empty levels that are spread over fewer than ten atoms.", "run_times": ["r²SCAN and HSE06 on the channel's crystal in our DFT code (8 atoms): 52 s on 16 vCPUs (AMD EPYC).", "melt, quench and vibrations of the glass with PET-MAD, 6 runs (108 atoms): 1,564 to 2,542 s each on 4 vCPUs (AMD EPYC).", "r²SCAN relaxation of the glass in our DFT code, 6 runs (108 atoms): 190 to 633 s each on 16 vCPUs (AMD EPYC, Intel Xeon).", "levels of the glass in our DFT code, once with HSE06 and twice with dielectric-dependent PBE0, 6 runs (108 atoms): 453 to 905 s each on 16 vCPUs (AMD EPYC, Intel Xeon).", "melt and quench of the insulator on the channel with PET-MAD, 10 runs (256 atoms): 740 to 1,369 s each on 16 vCPUs (AMD EPYC, Intel Xeon).", "r²SCAN relaxation of the stack in our DFT code, 10 runs (256 atoms): 409 to 1,221 s each on 16 vCPUs (AMD EPYC, Intel Xeon)."]}